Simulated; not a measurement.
{"material": "amorphous Hf₄₉Al₂₄Si₁₅Sc₁₂ oxynitride with 28% N", "family": "amorphous high-κ oxides", "design": {"base": "Hf", "second": "Si", "second_percent": 15, "third": "Al", "third_percent": 24, "fourth": "Sc", "fourth_percent": 12, "nitrogen": 28}, "nominal_atomic_percent": {"Al": 9.24, "Hf": 18.87, "N": 17.22, "O": 44.27, "Sc": 4.62, "Si": 5.78}, "method": "One cell of this glass, which learned potentials quenched from the melt and DFT then relaxed. One cell's values scatter about the glass's. Springs kept the hot anions from pairing. So fast a quench leaves more disorder than a real glass has, and the composition may really crystallise or unmix. VASP then calculated the cells in r²SCAN+rVV10 at one k-point, without spin. A cell counts as relaxed if no force is over 0.15 eV/Å. A learned potential proposes how the ions follow a strain or a field, and directions in which it slides are pinned. That can leave one cell's modulus a fifth too high. The moduli are Voigt's averages, an upper bound. Neighbours are counted within 1.32 times the cation's usual distance to its three nearest anions, and their means are over the cations. The mean bond length averages each kind of bond's median. The formation energy is from the elements' crystals and molecules, whose runs had their own cutoff and k-meshes, with no correction. The electrons' responses are plain r²SCAN's. The spectrum is of independent electrons on a finer mesh, with the empty bands raised by HSE06's shift. Tauc's line is fitted where α is 30,000 to 200,000 per cm, and no gap is given where it ends well below the cells' lowest transitions. The index is at 633 nm, from ε∞ in a finite field, with that spectrum's dispersion.", "check_against_measurements": {"summary": "Against measurements on dense films and bulk glasses of oxides and oxynitrides, this method's mean error, and its root-mean-square error in a change, were: density 1% low and 5% (45 cases); Young's modulus 18% low and 21% (29 cases); index 1% high and 3% (34 cases); dielectric constant κ 3% low and 37% (76 cases); Tauc gap 13% low and 23% (31 cases, and 1 with no value). Over amorphous materials of all sorts, they were 1% high and 2% for 50 bond lengths, and 1% high and 13% for 53 coordination numbers. No formation energy or thermal conductivity was compared.", "properties": {"density": {"bar": "met", "least_change_taken_as_resolved": "12%"}, "Young's modulus": {"bar": "missed, with an error in a change of 21% (23% among films), against a bar of 11% and 64% for predicting no change", "least_change_taken_as_resolved": "26%"}, "refractive index": {"bar": "missed, with an error in a change of 4.1% among films, against a bar of 3.5% and 19% for predicting no change", "least_change_taken_as_resolved": "7%"}, "dielectric constant κ": {"bar": "missed, with an error in a change of 37% (45% among films), against a bar of 15% and 90% for predicting no change", "least_change_taken_as_resolved": "57%"}, "Tauc gap": {"bar": "missed, with an error in a change of 23%, against a bar of 9% and 39% for predicting no change", "least_change_taken_as_resolved": "26%"}, "mean bond length": {"bar": "missed, with an error in a change of 2.7% among films, against a bar of 2% and 22% for predicting no change", "least_change_taken_as_resolved": "4%"}, "mean coordination number": {"bar": "missed, with an error in a change of 13% (15% among films), against a bar of 10% and 69% for predicting no change", "least_change_taken_as_resolved": "17%"}}}, "atoms_in_the_cell": {"Al": 9, "Hf": 19, "N": 17, "O": 44, "Sc": 4, "Si": 6}, "density_g_per_cm3": 6.926, "youngs_modulus_gpa": 159.521, "mean_coordination": 5.395, "mean_bond_length_angstrom": 2.015, "formation_energy_ev_per_atom": -2.906, "static_dielectric_constant": 15.812, "refractive_index": 2.118, "tauc_gap_ev": 4.02, "bulk_modulus_gpa": 127.843, "shear_modulus_gpa": 61.732, "electronic_dielectric_constant": 4.32, "hse06_gap_between_levels_at_gamma_ev": 4.102, "failures": [], "structure_from_the_learned_potential": {"cubic_cell_side_angstrom": 10.602, "positions_angstrom": {"Al": [[5.31, 8.661, 10.077], [9.673, 9.372, 4.51], [3.056, 1.832, 0.745], [2.121, 8.806, 0.27], [3.061, 3.446, 5.694], [6.416, 6.407, 3.531], [8.441, 5.006, 7.555], [10.31, 3.469, 9.008], [10.451, 4.296, 5.741]], "Hf": [[7.88, 3.543, 3.802], [4.156, 7.9, 2.499], [5.973, 1.919, 6.687], [7.906, 10.451, 9.167], [5.988, 8.651, 5.677], [9.16, 1.817, 6.238], [8.803, 5.025, 0.958], [9.427, 1.365, 0.855], [1.639, 0.609, 6.037], [2.098, 6.474, 4.932], [5.463, 5.706, 0.558], [1.626, 10.536, 2.914], [0.552, 10.515, 9.026], [2.848, 8.487, 7.633], [4.995, 6.053, 7.875], [2.356, 5.02, 0.342], [0.549, 3.468, 2.901], [4.729, 0.758, 3.783], [4.101, 4.007, 3.175]], "N": [[7.766, 1.62, 10.225], [4.703, 7.84, 6.966], [6.013, 3.017, 8.526], [3.884, 5.552, 1.87], [8.646, 4.261, 9.573], [3.756, 2.017, 9.652], [9.827, 2.973, 4.506], [9.688, 3.457, 7.295], [2.494, 0.043, 7.835], [3.561, 4.015, 7.469], [1.332, 8.582, 9.188], [2.368, 0.133, 0.041], [0.545, 10.293, 4.518], [6.305, 7.213, 1.813], [0.425, 5.684, 4.056], [4.126, 4.793, 9.833], [1.071, 4.75, 9.198]], "O": [[7.295, 7.342, 4.76], [7.347, 8.659, 7.237], [9.242, 6.672, 7.985], [6.821, 1.735, 3.365], [9.44, 8.204, 3.137], [5.662, 7.005, 9.558], [8.942, 3.143, 1.954], [8.4, 0.014, 4.766], [2.777, 6.467, 8.13], [1.638, 2.532, 6.212], [8.416, 10.554, 2.122], [4.949, 7.406, 4.226], [7.617, 0.914, 7.424], [2.327, 7.43, 3.191], [1.04, 9.053, 1.697], [2.122, 3.265, 1.218], [7.365, 2.8, 5.671], [6.718, 4.138, 0.518], [3.875, 8.284, 0.456], [1.581, 6.899, 0.49], [1.915, 8.186, 5.991], [1.29, 5.154, 6.485], [5.435, 0.113, 5.761], [0.516, 1.488, 2.188], [10.49, 0.629, 7.205], [8.836, 5.174, 5.755], [6.918, 9.265, 10.461], [3.561, 5.078, 4.942], [4.593, 2.563, 5.13], [9.466, 9.221, 8.349], [8.218, 5.472, 2.959], [0.048, 1.932, 9.849], [4.649, 9.942, 9.07], [9.574, 10.231, 10.448], [2.884, 0.706, 4.468], [3.712, 9.86, 2.712], [4.187, 2.046, 2.214], [9.597, 8.186, 5.844], [6.014, 4.618, 3.637], [9.302, 7.021, 0.574], [6.244, 9.846, 3.453], [2.272, 3.353, 3.865], [0.174, 4.949, 1.432], [6.748, 5.443, 7.419]], "Sc": [[8.035, 8.459, 1.454], [9.156, 6.599, 4.492], [0.502, 7.093, 2.237], [0.14, 6.958, 9.519]], "Si": [[4.362, 3.383, 8.901], [7.243, 3.165, 9.768], [8.876, 8.134, 7.303], [3.4, 0.414, 9.253], [7.511, 0.261, 3.418], [2.141, 4.976, 7.898]]}}, "structure_relaxed_by_dft": {"cubic_cell_side_angstrom": 10.569, "positions_angstrom": {"Al": [[5.328, 8.602, 10.057], [9.587, 9.344, 4.464], [3.05, 1.848, 0.805], [2.163, 8.756, 0.316], [2.929, 3.369, 5.686], [6.448, 6.425, 3.53], [8.375, 4.91, 7.43], [10.27, 3.477, 8.945], [10.378, 4.264, 5.633]], "Hf": [[7.878, 3.587, 3.831], [4.137, 7.872, 2.545], [5.946, 1.936, 6.653], [7.938, 10.365, 9.079], [6.018, 8.677, 5.665], [9.183, 1.739, 6.182], [8.776, 5.029, 0.934], [9.361, 1.394, 0.841], [1.604, 0.407, 6.02], [2.11, 6.545, 5.14], [5.413, 5.707, 0.556], [1.611, 10.529, 2.888], [0.598, 10.483, 9.061], [2.975, 8.579, 7.673], [4.973, 6.009, 7.808], [2.302, 5.031, 0.354], [0.547, 3.425, 2.861], [4.684, 0.762, 3.776], [4.084, 4.046, 3.255]], "N": [[7.716, 1.579, 10.162], [4.78, 7.848, 6.974], [5.981, 3.053, 8.491], [3.837, 5.557, 1.882], [8.609, 4.227, 9.537], [3.801, 2.029, 9.712], [9.813, 2.908, 4.437], [9.633, 3.433, 7.225], [2.499, 0.113, 7.893], [3.499, 3.922, 7.452], [1.451, 8.55, 9.18], [2.385, 0.138, 0.117], [0.413, 10.385, 4.442], [6.3, 7.202, 1.798], [0.449, 5.718, 4.156], [4.047, 4.865, 9.744], [1.042, 4.819, 9.147]], "O": [[7.328, 7.391, 4.75], [7.418, 8.724, 7.239], [9.227, 6.525, 7.809], [6.798, 1.772, 3.337], [9.425, 8.156, 3.111], [5.66, 6.962, 9.5], [8.923, 3.167, 1.928], [8.28, 10.536, 4.766], [2.732, 6.452, 7.685], [1.587, 2.336, 6.207], [8.397, 10.53, 2.114], [4.99, 7.412, 4.245], [7.584, 0.923, 7.4], [2.337, 7.405, 3.342], [1.073, 8.996, 1.734], [2.096, 3.274, 1.22], [7.37, 2.727, 5.632], [6.66, 4.131, 0.506], [3.907, 8.218, 0.487], [1.56, 6.904, 0.505], [2.023, 8.509, 5.981], [1.273, 4.958, 6.411], [5.405, 0.128, 5.754], [0.517, 1.487, 2.121], [10.381, 0.47, 7.249], [8.661, 5.009, 5.554], [6.93, 9.231, 10.389], [3.51, 5.098, 4.974], [4.539, 2.561, 5.109], [9.543, 8.914, 8.485], [8.197, 5.506, 2.92], [0.058, 1.951, 9.805], [4.602, 9.864, 9.06], [9.564, 10.221, 10.408], [2.849, 0.616, 4.482], [3.688, 9.831, 2.687], [4.138, 2.078, 2.267], [9.632, 8.181, 5.825], [5.997, 4.66, 3.673], [9.251, 7.006, 0.508], [6.182, 9.843, 3.409], [2.233, 3.33, 3.899], [0.187, 4.98, 1.468], [6.708, 5.421, 7.292]], "Sc": [[8.027, 8.424, 1.423], [9.14, 6.575, 4.491], [0.563, 7.059, 2.322], [0.089, 7.048, 9.456]], "Si": [[4.329, 3.389, 8.891], [7.207, 3.142, 9.733], [8.893, 8.047, 7.273], [3.411, 0.443, 9.301], [7.456, 0.288, 3.385], [2.112, 4.926, 7.84]]}}, "run_times": ["melt and quench on the learned potential PET-MAD-S 1.6 (with VASP's single points, to correct its pressure), 6 runs (99 to 104 atoms): 7,263 to 8,139 s each on 4 vCPUs (AMD EPYC).", "r²SCAN+rVV10 relaxation in VASP, 6 runs (99 to 104 atoms): 390 to 2,271 s each on 16 vCPUs (AMD EPYC, Intel Xeon).", "r²SCAN response to a field in VASP, 4 runs (99 to 101 atoms): 1,252 to 2,472 s each on 16 vCPUs (AMD EPYC, Intel Xeon).", "r²SCAN+rVV10 force constants in VASP, 4 runs (99 to 101 atoms): 479 to 1,151 s each on 16 vCPUs (AMD EPYC).", "r²SCAN+rVV10 elastic constants in VASP, 6 runs (99 to 104 atoms): 941 to 1,396 s each on 16 vCPUs (AMD EPYC, Intel Xeon).", "HSE06 levels in VASP, 4 runs (99 to 101 atoms): 167 to 349 s each on 16 vCPUs (AMD EPYC).", "r²SCAN optical spectrum in VASP, 4 runs (99 to 101 atoms): 553 to 925 s each on 16 vCPUs (AMD EPYC, Intel Xeon)."]}